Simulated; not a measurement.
{"formula": "MgSb2H4F16", "space_group": "P-1", "property": "relaxed structure and formation energy", "method": {"name": "r²SCAN+rVV10", "program": "dft", "known_error": "On molecular and organic crystals with hydrogen in our tests, none with a Hubbard U, it put 14 formation energies 0.1 eV per atom below their measured enthalpies, and made volumes 5% too small, on average. Its competing phases and elements may have used any of our builds. Put on one zero, their energies agreed within 0.13 meV per atom in nine of ten, but about one magnetic run in fifty ended in another state."}, "notes": ["DFT took every step of the relaxation. No distortion of lower symmetry was looked for, except any that an order of spins or orbitals brings, so the crystal may be unstable against one.", "The values with spin–orbit coupling rest on a further run, with no atom moved. All the others leave it out.", "The hull is built from a list of measured and predicted phases of these elements, in the same method. Most of those were relaxed by a learned potential and then loosely by DFT, which in a few left the potential's cell as it was.", "A label such as H1 counts that element's sites, in the structure's order.", "The formation energy is relative to hcp Mg, rhombohedral Sb, H₂ molecules and F₂ molecules.", "Our list of phases has no other structure of this formula, so none was compared.", "The gap of a halide in r²SCAN+rVV10 is typically 25 to 35% too narrow, by our tests."], "caution": "Some of these results are doubtful; see the notes after them.", "structure": {"cell": {"a": 4.988, "b": 5.87, "c": 8.977, "alpha": 89.82, "beta": 91.4, "gamma": 91.02}, "sites": [["Mg", "1a", 0, 0, 0], ["Sb", "2i", 0.4823, 0.7401, 0.7431], ["H", "2i", 0.021, 0.7471, 0.4598], ["H", "2i", 0.0513, 0.7455, 0.2348], ["F", "2i", 0.0934, 0.2491, 0.6268], ["F", "2i", 0.1291, 0.7598, 0.136], ["F", "2i", 0.1681, 0.7433, 0.6189], ["F", "2i", 0.2128, 0.2305, 0.1194], ["F", "2i", 0.3112, 0.9616, 0.869], ["F", "2i", 0.3313, 0.5169, 0.8645], ["F", "2i", 0.3424, 0.4768, 0.3686], ["F", "2i", 0.368, 0.0181, 0.3636]], "relaxed_in": "r²SCAN+rVV10", "before_relaxation": {"source": "a guess, made by putting other elements into another crystal's structure, and relaxing or resizing it with learned potentials", "space_group": "P-1", "cell": {"a": 5.111, "b": 6.265, "c": 9.133, "alpha": 92.95, "beta": 92.44, "gamma": 92.29}, "sites": [["Mg", "1a", 0, 0, 0], ["Sb", "2i", 0.4682, 0.7275, 0.7478], ["H", "2i", 0.0364, 0.752, 0.4597], ["H", "2i", 0.0624, 0.7721, 0.2332], ["F", "2i", 0.0651, 0.2235, 0.6272], ["F", "2i", 0.1253, 0.7846, 0.1345], ["F", "2i", 0.1671, 0.7066, 0.6159], ["F", "2i", 0.2393, 0.2233, 0.1087], ["F", "2i", 0.289, 0.9435, 0.8641], ["F", "2i", 0.316, 0.527, 0.8666], ["F", "2i", 0.3512, 0.4827, 0.3551], ["F", "2i", 0.3828, 0.0523, 0.3567]]}}, "values": {"formation_energy_eV_per_atom": -2.408, "energy_above_hull_meV_per_atom": 0, "cohesive_energy_eV_per_atom": 3.75, "band_gap_eV": 6.0, "density_g_per_cm3": 3.64, "volume_Å3_per_atom": 11.42, "magnetic_order": "none", "formation_energy_with_spin_orbit_eV_per_atom": -2.404, "band_gap_with_spin_orbit_eV": 6.0, "dimensions_of_bonding": 1, "is_polar": false, "nearest_neighbours_Å": {"H–F": 0.95, "Sb–F": 1.86, "Mg–F": 1.97}, "neighbours": {"Mg": "6 F (2 at 1.97, 2 at 1.99 and 2 at 2.00 Å) [MgF₆ octahedron]", "Sb": "6 F at 1.86 to 1.95 Å [SbF₆ octahedron, angles 86 to 95°]", "H1": "1 F at 0.95 Å, facing 1 F at 1.59 Å (F–H···F 171°)", "H2": "1 F at 0.98 Å, facing 1 F at 1.45 Å (F–H···F 171°)", "F1": "1 H at 0.95 Å", "F2": "1 H at 0.98 Å and 1 Mg at 1.97 Å", "F3": "1 H at 1.59 Å (bonded to another atom) and 1 Sb at 1.90 Å", "F4 and F5": "1 Sb at 1.94 to 1.95 Å and 1 Mg at 1.99 to 2.00 Å", "F6, F7 and F8": "1 Sb at 1.86 to 1.87 Å"}, "shortest_distances_of_other_pairs_Å": {"Mg–Sb": 3.72}, "lowest_mixture_of_other_formulas": [{"formula": "MgSb2F12", "space_group": "P-1", "share_of_atoms": 0.652, "formation_energy_eV_per_atom": -2.791, "structure_is_by_analogy": true}, {"formula": "HF", "space_group": "Cmc2_1", "share_of_atoms": 0.348, "formation_energy_eV_per_atom": -1.678, "structure_is_from": "our own calculations"}], "energy_above_that_mixture_meV_per_atom": -4}, "notes_on_the_results": {"notes": ["Through its 6 F, Mg shares corners with 4 Sb. Through its 6 F, Sb shares corners with 2 Mg.", "The strongest bonds, judged by their lengths, form chains and separate HF groups, and the shortest contact between those is H–F at 1.45 Å. Between atoms other than H it is F–F at 2.43 Å.", "No moments survive from a start with parallel spins.", "Whether the band gap is direct is left open, since the calculated cell is nearly 2 copies of a smaller one, whose bands it folds together."]}, "run_times": {"relaxation_and_ground_state": ["The learned potential PET-MAD, first guess at the structure, which DFT may not use (23 atoms): 18 s on 4 vCPUs (Intel Xeon).", "r²SCAN+rVV10 single point, 2 runs (23 atoms, 36 k-points, spin-polarised): 11 to 12 s each on 16 vCPUs (Intel Xeon).", "r²SCAN+rVV10 single point (23 atoms, 24 k-points): 11 s on 4 vCPUs (Intel Xeon).", "r²SCAN+rVV10 relaxation, 6 runs (23 atoms): from 9 s (24 k-points, 8 steps) to 22 s (168 k-points, 2 steps) on 16 vCPUs, summing to 1.7 min.", "r²SCAN+rVV10 single point with band energies, 2 runs (23 atoms, 36 k-points): 10 s (bands at 37 k-points) and 16 s (bands at 142 k-points) on 16 vCPUs (Intel Xeon).", "r²SCAN+rVV10+SOC single point with band energies (23 atoms, 24 k-points, bands at 15 k-points): 15 s on 16 vCPUs (Intel Xeon).", "Together these used 47 vCPU-minutes."]}}